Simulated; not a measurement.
{"property": "binding energies and charge levels of a defect pair", "host": "silicon", "formula": "Si", "space_group": "Fd-3m", "defect": "Sb on a site of Si next to Zn on a site of Si", "symbol": "Sb_Si–Zn_Si", "method": "The defects' values and the gaps are calculated by DFT, and not measured. The main ones are the hybrid HSE06's, with r²SCAN's beside them where those were obtained. The program is the DFT code, a plane-wave PAW code, at 420 eV, with one mean-value k-point in each supercell. In every functional the cell is held at r²SCAN's lattice, and the host's sites and the distances between them are r²SCAN's. At each charge r²SCAN relaxed many starts in the small cell (sites, bonds made or broken, spins and random moves), and the best of those in the main cell. HSE06 then relaxed the best few at the charges that might be stable, with further starts where a carrier might settle on one atom. In the main cell the lowest states' energies add r²SCAN's change from that k-point to a 2×2×2 mesh. Charged cells have Kumagai and Oba's correction (Phys. Rev. B 89, 195205), by our own code, with the static permittivity. Band edges are the perfect crystal's in the same functional, a hybrid's from a coarse mesh plus r²SCAN's change to a fine one, and they aren't shifted to the measured gap. As a check of the size, r²SCAN's lowest structures were relaxed again in the large cell. There is no spin–orbit coupling, dispersion term or vibrational energy. Each run's spin is collinear and fixed. Open shells with no net spin were tried only on dangling bonds in a covalent crystal, or where some moments had turned over by themselves. Holes on separate anions were mostly tried only with parallel spins, so their net spin is undecided.", "known_error": "Against 60 measured levels of pairs, most of them in Si and none a deep one in an oxide, this method's HSE06 missed by 0.09 eV on average and by at most 0.42, so close levels or spins may be in the wrong order, and 14 of the 60 came out metastable or at or beyond a band's edge. Against 18 measured binding energies HSE06 missed by 0.21 eV on average and by at most 0.74, nearly always binding too strongly. Other functionals' values weren't checked against measurements. Levels in wide-gap oxides and nitrides are probably less sure, since they move with the share of exact exchange. The large cell moved about 95% of r²SCAN's levels and bindings by 0.09 eV or less, though it tends to move a layered host's further. Searching 61 defects again, with three times the random moves, found a lower state in HSE06 for 5 of them, by 0.2 to 0.5 eV, and at 7 of 183 stable charges.", "definitions": "The two parts are nearest neighbours of their kinds of site, and an interstitial lies beside its partner or on an atom beside it. A binding energy is the separate parts' energy less the pair's, so it's positive where they attract. At a fixed charge the parts share it in the cheapest way that their counted states allow, which may leave a hole (h⁺) or an electron (e⁻) to the crystal. At a given Fermi level each has its own stable charge, and electrons come and go at that level. A neutral defect is the lowest of its neutral state and its charged ones with their carriers given to the crystal, at the band's edge or self-trapped. Each charge has the lowest sites, shape and spin that were found for it, so a level may join states on unlike sites. Levels are thermodynamic. Stable charges, structures and unlabelled values are HSE06's. A level at or just beyond an edge is of a localised state, and may lie inside the real gap, above all where HSE06's is too narrow. Another functional's values are for the same charges, from its own valence band, and may lie outside its own gap. They're left out where no such state was obtained in it, or its lowest isn't counted. A state isn't counted if a carrier has over 30% of its weight spread on the far half of the atoms, so shallow, hydrogen-like levels are missing, and such a donor or acceptor shows as charged across the gap. Nor is one in which the host breaks down at an extreme charge, by joining its anions with more holes than the parts bring or by further atoms leaving their sites, though most that have a milder charge's shape do count, as do most pairs with v_O at +2. Such states weren't searched in full. A state's energy is its cell's less the perfect cell's, with its electrons exchanged at the valence band's top and no reservoir for its atoms. Its nearest atoms are in Å from its middle. An atom's moment is the spin in its share of the cell, which can be a neighbour's dangling bond's. A small v is a vacancy.", "notes_with_values_in_HSE06_unless_they_name_another_method": ["Some of these results are doubtful; see the notes after them."], "band_gap_eV": {"HSE06": 1.14, "r2SCAN": 0.77}, "binding_energies": {"at_fixed_charge": [{"reaction": "Sb_Si(+1) + Zn_Si(-1) → Sb_Si–Zn_Si(0)", "binding_eV": {"HSE06": 0.88, "r2SCAN": 0.88, "r2SCAN_in_the_large_cell": 0.88}}, {"reaction": "Sb_Si(+1) + Zn_Si(-2) → Sb_Si–Zn_Si(-1)", "binding_eV": {"HSE06": 1.2, "r2SCAN": 1.17, "r2SCAN_in_the_large_cell": 1.16}}], "by_fermi_level_in_HSE06": [{"fermi_level": "the valence band's top", "reaction": "Sb_Si(+1) + Zn_Si(0) + e⁻ → Sb_Si–Zn_Si(0)", "binding_eV": {"HSE06": 0.56}}, {"fermi_level": "mid-gap", "reaction": "Sb_Si(+1) + Zn_Si(-1) + e⁻ → Sb_Si–Zn_Si(-1)", "binding_eV": {"HSE06": 1.15}}, {"fermi_level": "the conduction band's bottom", "reaction": "Sb_Si(+1) + Zn_Si(-2) → Sb_Si–Zn_Si(-1)", "binding_eV": {"HSE06": 1.2}}], "between_neutral_defects_in_HSE06": {"binding_eV": {"HSE06": 1.7}, "with_their_carriers_in_the_crystal": ["Sb_Si(+1)"]}, "further_apart_in_r2SCAN": {"charge": -1, "about": "Some pairings beyond nearest neighbours, on the nearest pair's kinds of site, each relaxed once at its spin, with no search. A negative energy means that it's bound more strongly.", "pairings": [{"sites_apart_Å": 3.85, "energy_above_the_nearest_pair_eV": {"r2SCAN": 0.52}}, {"sites_apart_Å": 4.52, "energy_above_the_nearest_pair_eV": {"r2SCAN": 0.59}}, {"sites_apart_Å": 5.45, "energy_above_the_nearest_pair_eV": {"r2SCAN": 0.69}}]}}, "stable_charges_in_HSE06": [0, -1], "charge_transition_levels": [{"transition": "(0/-1)", "above_valence_band_eV": {"HSE06": 0.3, "r2SCAN": 0.17, "r2SCAN_in_the_large_cell": 0.18}, "below_conduction_band_in_HSE06_eV": 0.84}], "levels_at_or_just_beyond_an_edge_in_HSE06": [{"transition": "(+1/0)", "above_valence_band_eV": {"HSE06": -0.03}, "below_conduction_band_in_HSE06_eV": 1.17}], "parts_alone": {"Sb_Si": {"stable_charges_in_HSE06": [1], "charge_transition_levels": []}, "Zn_Si": {"stable_charges_in_HSE06": [0, -1, -2], "charge_transition_levels": [{"transition": "(0/-1)", "above_valence_band_eV": {"HSE06": 0.32, "r2SCAN": 0.18, "r2SCAN_in_the_large_cell": 0.2}, "below_conduction_band_in_HSE06_eV": 0.83}, {"transition": "(-1/-2)", "above_valence_band_eV": {"HSE06": 0.63, "r2SCAN": 0.45, "r2SCAN_in_the_large_cell": 0.46}, "below_conduction_band_in_HSE06_eV": 0.52}], "levels_at_or_just_beyond_an_edge_in_HSE06": [{"transition": "(+1/0)", "above_valence_band_eV": {"HSE06": 0.01, "r2SCAN": -0.06, "r2SCAN_in_the_large_cell": -0.04}, "below_conduction_band_in_HSE06_eV": 1.14}]}}, "states": [{"method": "HSE06, with r²SCAN's change to the finer mesh in its energy", "charge": 1, "stable_for_fermi_levels_eV": null, "net_spin_μB": 2, "structure": "One Zn lies on a 4-fold site of Si, with 3 Si at 2.34 to 2.44 Å and 1 Sb at 2.59 Å. One Sb lies on a 4-fold site of Si, with 3 Si at 2.53 to 2.56 Å and 1 Zn at 2.59 Å. Those two atoms are 2.59 Å apart. Its largest moments, in μB, are 0.26 on Si, 0.24 on Zn and 0.24 on Si.", "energy_eV": {"HSE06": -8533.112}, "of_which_Kumagai_Oba_correction_eV": 0.127}, {"method": "HSE06, with r²SCAN's change to the finer mesh in its energy", "charge": 0, "stable_for_fermi_levels_eV": [0.0, 0.3], "net_spin_μB": 1, "structure": "One Sb lies on a 4-fold site of Si, with 3 Si at 2.54 Å and 1 Zn at 2.57 Å. One Zn lies on a 4-fold site of Si, with 3 Si at 2.32 to 2.40 Å and 1 Sb at 2.57 Å. Those two atoms are 2.57 Å apart. Its largest moments, in μB, are 0.18 on Si, 0.17 on Si and 0.13 on Zn.", "energy_eV": {"HSE06": -8533.141}, "of_which_Kumagai_Oba_correction_eV": 0, "nearest_atoms": ["Sb -0.72 0.76 -0.75", "Zn 0.72 -0.76 0.75", "Si -0.79 -2.00 2.01", "Si 2.08 -1.97 -0.80", "Si 2.08 0.80 1.97", "Si 0.69 2.25 -2.25", "Si -2.22 2.24 0.66", "Si -2.22 -0.66 -2.24"]}, {"method": "HSE06, with r²SCAN's change to the finer mesh in its energy", "charge": -1, "stable_for_fermi_levels_eV": [0.3, 1.14], "net_spin_μB": 0, "structure": "One Sb lies on a 4-fold site of Si, with 3 Si at 2.54 Å and 1 Zn at 2.58 Å. One Zn lies 0.30 Å from a 4-fold site of Si, with 3 Si at 2.33 Å and 1 Sb at 2.58 Å. Those two atoms are 2.58 Å apart.", "energy_eV": {"HSE06": -8532.839}, "of_which_Kumagai_Oba_correction_eV": 0.052, "nearest_atoms": ["Sb -0.74 0.75 0.74", "Zn 0.74 -0.75 -0.74", "Si 1.97 -1.97 0.81", "Si -0.82 -1.97 -1.97", "Si 1.97 0.82 -1.97", "Si 0.65 2.25 2.25", "Si -2.25 2.25 -0.65", "Si -2.25 -0.65 2.25"]}], "search": {"charges_tried": [-3, -2, -1, 0, 1, 2, 3], "r2SCAN_relaxations_in_the_small_cell": 252, "r2SCAN_relaxations_in_the_main_cell": 8, "HSE06_relaxations": 4}, "host_crystal": {"lattice": "relaxed in r²SCAN", "primitive_cell_Å": ["0.0000 2.7221 -2.7221", "-2.7221 -2.7221 0.0000", "0.0000 2.7221 2.7221"], "atoms_Å": ["Si -2.0415 0.6805 -2.0416", "Si -0.6805 2.0416 2.0416"], "static_permittivity_in_r2SCAN_xx_yy_zz": [11.7, 11.7, 11.7], "supercells": {"small": {"atoms": 64, "nearest_image_Å": 10.9}, "main": {"atoms": 216, "nearest_image_Å": 16.3, "matrix": [[-3, -6, -3], [-3, 0, 3], [-3, 0, -3]], "k_point": [0.23, -0.23, -0.25]}, "large": {"atoms": 512, "nearest_image_Å": 21.8}}}, "notes_on_the_results": {"notes_with_values_in_HSE06_unless_they_name_another_method": ["Sb_Si–Zn_Si(+1) has another spin within 0.1 eV, so its spin is undecided.", "Zn_Si(+1) has another spin within 0.1 eV, so its spin is undecided."]}, "run_times": ["search of many r²SCAN relaxations, four at a time, in the small cell, 11 runs (64 atoms): 256 to 821 s each on 16 vCPUs (AMD EPYC).", "r²SCAN relaxation, in the main cell, 12 runs: 70 to 245 s each on 8 vCPUs (AMD EPYC, Intel Xeon).", "HSE06 band edges, in the primitive cell (2 atoms): 7 s on 32 vCPUs (AMD EPYC).", "r²SCAN band edges, in the primitive cell, 2 runs (2 atoms): 6 to 14 s each on 32 vCPUs (AMD EPYC).", "HSE06 relaxation, in the main cell, 5 runs: 7 to 20 s each on one H100.", "r²SCAN single point, in the main cell on 2×2×2 k-points, 12 runs: 87 to 983 s each on 16 vCPUs (AMD EPYC, Intel Xeon).", "r²SCAN single point, in the main cell, 4 runs: 54 to 164 s each on 8 vCPUs (AMD EPYC).", "r²SCAN relaxation, in the large cell: 113 s on 32 vCPUs (AMD EPYC).", "r²SCAN relaxation, in the large cell, 3 runs: 10 to 16 s each on one H100."]}